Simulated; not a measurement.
{"formula": "Nb2CSe", "space_group": "P6_3/mmc", "property": "electric field gradients and quadrupole couplings", "method": {"name": "r²SCAN", "program": "dft", "known_error": "In our tests on 74 crystals, 83 quadrupole couplings of various elements lay typically 10% from the measured ones, and within 25% four times in five, though small ones can be far off."}, "notes": ["The gradients are for atoms at rest. Vzz is the tensor's principal value of largest size. A coupling is the size of eQVzz/h, for the isotope's tabulated quadrupole moment Q (Stone, IAEA, INDC(NDS)-0833, 2021)."], "caution": "Some of these results are doubtful; see the notes after them.", "values": {"sites": {"Nb": {"Vzz_1e21_V_per_m2": 4.33, "asymmetry": 0.0, "Vzz_axis": "along c", "isotope": "93Nb", "quadrupole_coupling_size_MHz": 33.5, "highest_NQR_line_MHz": 5.58}, "C": {"Vzz_1e21_V_per_m2": 0.39, "asymmetry": 0.0}, "Se": {"Vzz_1e21_V_per_m2": 8.6, "asymmetry": 0.0}}}, "structure": {"cell": {"a": 3.42, "c": 11.796}, "sites": [["Nb", "4f", "1/3", "2/3", 0.586], ["C", "2a", 0, 0, 0], ["Se", "2c", "1/3", "2/3", 0.25]], "relaxed_in": "r²SCAN", "starting_structure": "a calculated one from the Alexandria database"}, "ground_state": {"method": "r²SCAN", "program": "dft", "energy_above_hull_meV_per_atom": 62, "magnetic_order": "none"}, "notes_on_the_results": {"notes": ["By Löwdin's projections, Nb's d orbitals hold 4.12 electrons, and dxy + dx²−y² − (dxz + dyz)/2 − dz² is +0.13, with z along the axis of Vzz. These counts move charge from anions to cations, so they compare only between sites with like neighbours, and to about 0.03 electron. A positive imbalance makes Vzz more positive, but uneven p orbitals, which aren't counted, often outweigh it.", "At C and Se, a coarser mesh of k-points may change the gradient by up to a quarter, or by 0.04 × 10²¹ V/m² where it is small."]}, "run_times": {"this_property": ["r²SCAN single point with electric field gradients (8 atoms, 4,032 k-points): 9 s on 16 vCPUs (Intel Xeon).", "r²SCAN single point with electric field gradients (8 atoms, 2,166 k-points): 39 s on 4 vCPUs (Intel Xeon).", "r²SCAN single point (8 atoms, 1,125 k-points): 27 s on 4 vCPUs (Intel Xeon).", "Together these used 6.8 vCPU-minutes."]}}